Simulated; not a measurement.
{"formula": "Pd", "space_group": "Fm-3m", "property": "sound speeds, the Debye temperature, and rough estimates of the thermal conductivity", "method": {"name": "Christoffel's equation for sound, starting from the crystal as relaxed in LAK", "program": "VASP 6.6.1", "run_in": "LAK", "by_quantity": ["Debye temperature, longitudinal speed of sound, transverse speed of sound: LAK, from the elastic constants"], "in_general": "The elastic constants, from strained cells in the ground state's own method, give the speeds and the Debye temperature. Cahill's model gives the conductivity of a glass, and Slack's formula a rough one for the crystal, with no scattering calculated and the anharmonicity guessed from Poisson's ratio. In our test on 51 measured crystals, with r²SCAN's elastic constants, Slack's was typically off by a factor of 2.6, either way. The ground state's own program gives the stresses. Our own scripts fit the elastic constants to them, and apply the published formulas."}, "values": {"longitudinal_sound_speed_of_a_polycrystal_in_km/s": 4.07, "shear_sound_speed_of_a_polycrystal_in_km/s": 1.89, "Debye_mean_of_the_sound_speeds_in_km/s": 2.11, "highest_sound_speed_in_any_direction_in_km/s": 4.27, "lowest_sound_speed_in_any_direction_in_km/s": 1.52, "acoustic_impedance_of_a_polycrystal_in_MRayl": 44.2, "Debye_temperature_from_the_elastic_constants_in_K": 248, "least_lattice_thermal_conductivity_at_300_K_by_Cahill's_model_in_W/(m_K)": 0.64, "lattice_thermal_conductivity_at_300_K_by_Slack's_formula_in_W/(m_K)": null}, "structure": {"cell": {"a": 4.025}, "sites": [["Pd", "4a", 0, 0, 0]], "relaxed_in": "LAK", "starting_structure": "a measured one from the Crystallography Open Database"}, "notes_on_the_results": {"notes": ["Sound, from the elastic constants by VASP's LAK: in a polycrystal 4.07 km/s lengthwise and 1.89 in shear, from a bulk modulus of 128 GPa, a shear modulus of 38.6 GPa and a density of 10.84 g/cm³. Its acoustic impedance is 44.2 MRayl.", "The three waves' speeds in km/s are 3.86, 2.18 and 2.18 along a. Over all directions they range from 1.52 to 4.27.", "Debye temperature: 248 K, from a mean speed of 2.11 km/s, which is over the single crystal's directions and weights the slowest waves most.", "Cahill's model gives 0.64 W/(m K) at 300 K for the conductivity that its lattice would have as a glass, which is roughly the least that it could have.", "In LAK it is a metal, whose electrons carry and scatter heat, so Slack's estimate is left out."]}, "run_times": {"this_calculation": ["The learned potential PET-OMat, finite-difference Hessian to precondition DFT's relaxation, 3 runs (1 atom): 1 s each on 4 vCPUs (AMD EPYC), summing to 3 s.", "VASP, LAK relaxation in a fixed cell for the elastic constants, 2 runs (1 atom, 29×29×29 k-mesh, spin-polarised, 1 step): 3.6 to 5.0 min each on 32 vCPUs.", "VASP, LAK relaxation in a fixed cell for the elastic constants (1 atom, 29×29×29 k-mesh, spin-polarised, 1 step): 35 s on 16 vCPUs (AMD EPYC).", "Together these used 4.7 vCPU-hours."]}}